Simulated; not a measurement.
{"formula": "FeAlB", "space_group": "Pmma", "property": "band gap", "method": {"name": "HSE06, without phonons or spin–orbit coupling", "program": "dft", "known_error": "In our tests HSE06 closed several narrow gaps, of up to 0.3 eV, and an optical one of 0.75 eV. A zero can also be false where the real crystal has a lower symmetry."}, "notes": ["The remaining notes are on the crystal's structure and ground state.", "r²SCAN puts the magnetic metals Cr, Fe and Co too low in energy beside many of their compounds, so one that has been made can seem unstable, most of all where that element is among its competing phases.", "r²SCAN can give a metal moments that are too large, or that the real one lacks, and can choose the wrong order."], "caution": "Some of these results are doubtful; see the notes after them.", "values": {"band_gap_eV": 0.0}, "structure": {"cell": {"a": 9.947, "b": 3.045, "c": 5.765}, "sites": [["Fe", "2e", 0.25, 0, 0.184], ["Fe", "4i", 0.1201, 0, 0.5727], ["Al", "2f", 0.25, 0.5, 0.8455], ["Al", "4j", 0.0522, 0.5, 0.2408], ["B", "2f", 0.25, 0.5, 0.4432], ["B", "4i", 0.0814, 0, 0.9455]], "relaxed_in": "r²SCAN", "starting_structure": "a calculated one from the Alexandria database"}, "ground_state": {"method": "r²SCAN", "program": "dft", "energy_above_hull_meV_per_atom": 135, "band_gap_eV": 0.0, "magnetic_order": "ferrimagnetic"}, "notes_on_the_results": {"notes": ["Neither spin has a gap at the Fermi level in HSE06.", "The moments change markedly in HSE06: one on Fe is 1.98 μB, against 0.93 μB in r²SCAN."]}, "run_times": {"this_property": ["HSE06 single point with band energies (18 atoms, 135 k-points, bands at 16 k-points, spin-polarised): 11 min on 16 vCPUs (AMD EPYC).", "HSE06 single point (18 atoms, 135 k-points, spin-polarised): 5.8 min on 16 vCPUs (AMD EPYC).", "Together these used 4.4 vCPU-hours."]}}